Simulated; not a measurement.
{"material": "amorphous Sb₁₉Se₄₀.₅Te₄₀.₅", "family": "chalcogenide glasses", "design": {"Ge": 0, "As": 0, "Sb": 19, "Si": 0, "Ga": 0, "chalcogens": {"Te": 50, "Se": 50}}, "nominal_atomic_percent": {"Sb": 19, "Se": 40.5, "Te": 40.5}, "method": "One small cell of this glass, which a learned potential quenched from the melt. r²SCAN-D3 in the DFT code relaxed the atoms without spin, in a cell whose volume the potential had set, and HSE06 was run on the result. A gap lies between a cell's highest filled and lowest empty levels at Γ. The gap without tail states leaves about four orbitals per hundred atoms out of each band. The formation energy is from the elements' crystals, with no correction. The quench is many orders of magnitude faster than any real melt's, and the glass has no hydrogen or pores, so a deposited film may be denser or lighter. This composition may crystallise or unmix when it is really melted. In tests r²SCAN-D3 lowered the potential's resting cells by 20 to 75 meV/atom, so the potential's structures are approximate. No glass with Sb and without Ge was compared with measurements. In such selenides this potential has given Sb four Se at 2.72 Å, where measured Ge–Ga–Sb–Se glasses have three at 2.58 Å, so this network may be its artefact.", "check_against_measurements": "None of these values has been checked against measurements.", "atoms_in_the_cell": {"Sb": 14, "Se": 32, "Te": 32}, "shows_crystalline_order": false, "formation_energy_ev_per_atom": -0.014, "r2scan_gap_ev": 0.28, "r2scan_gap_without_tail_states_ev": 0.817, "hse06_gap_ev": 0.39, "hse06_gap_without_tail_states_ev": 1.068, "relaxation": {"converged": true, "steps": 30, "energy_change_ev": -3.824, "largest_force_left_ev_per_angstrom": 0.052}, "structure_from_the_learned_potential": {"cubic_cell_side_angstrom": 13.677, "positions_angstrom": {"Sb": [[4.204, 4.407, 6.8], [5.53, 8.036, 4.153], [8.378, 4.586, 12.165], [12.243, 5.258, 11.479], [12.862, 1.294, 1.567], [3.681, 5.94, 0.451], [4.232, 12.905, 10.938], [9.195, 8.342, 4.378], [1.944, 1.648, 9.392], [12.246, 0.845, 5.532], [11.34, 1.491, 11.687], [1.791, 2.392, 4.581], [6.901, 9.222, 0.861], [5.217, 2.59, 13.541]], "Se": [[4.501, 7.019, 7.489], [5.794, 11.43, 13.587], [12.329, 13.314, 13.251], [7.136, 10.127, 4.107], [2.239, 7.677, 7.301], [7.582, 6.678, 3.222], [12.171, 13.054, 3.165], [1.035, 8.178, 2.74], [1.11, 6.658, 12.962], [12.16, 0.499, 9.325], [10.189, 4.163, 10.227], [11.868, 11.994, 6.88], [5.506, 3.056, 10.92], [2.14, 0.517, 11.725], [11.315, 6.392, 4.321], [6.205, 4.854, 0.689], [2.804, 3.429, 0.147], [9.174, 2.676, 0.148], [5.359, 12.49, 5.15], [13.376, 3.034, 12.222], [6.796, 8.094, 12.125], [8.398, 0.354, 5.014], [1.641, 3.978, 6.708], [13.563, 5.285, 9.2], [9.597, 2.29, 4.504], [12.052, 2.348, 7.88], [1.087, 0.27, 5.922], [12.67, 11.35, 10.567], [2.646, 9.739, 4.924], [4.503, 8.545, 1.781], [12.985, 3.102, 4.086], [4.017, 0.333, 8.566]], "Te": [[8.695, 11.349, 8.007], [8.007, 0.859, 8.042], [10.844, 9.018, 2.043], [2.939, 10.39, 10.511], [10.199, 4.277, 1.908], [5.741, 2.726, 3.398], [1.348, 7.315, 9.712], [8.93, 12.851, 2.428], [12.171, 10.425, 4.923], [0.905, 10.213, 1.17], [4.103, 4.926, 3.874], [9.704, 10.919, 0.363], [12.602, 9.162, 11.886], [8.078, 7.31, 7.462], [6.287, 13.209, 1.646], [9.964, 8.501, 11.151], [7.807, 0.658, 10.859], [12.763, 7.765, 5.88], [9.905, 6.417, 0.103], [4.812, 1.384, 5.652], [10.597, 8.042, 8.411], [2.046, 0.698, 1.718], [0.048, 6.159, 1.519], [3.66, 11.295, 6.645], [9.073, 4.47, 6.093], [6.56, 9.614, 8.187], [7.341, 3.584, 8.031], [4.488, 7.149, 11.633], [8.898, 11.771, 10.792], [2.283, 11.781, 2.961], [3.325, 4.101, 10.107], [0.941, 11.252, 8.819]]}}, "structure_relaxed_by_dft": {"cubic_cell_side_angstrom": 13.677, "positions_angstrom": {"Sb": [[4.103, 4.496, 7.553], [5.108, 7.98, 3.901], [8.543, 4.833, 11.958], [12.544, 5.191, 11.733], [12.967, 0.964, 1.728], [3.664, 5.758, 0.312], [4.242, 13.313, 10.815], [8.635, 8.831, 4.423], [1.864, 1.673, 8.681], [12.379, 0.643, 5.679], [11.058, 1.674, 11.856], [1.861, 2.423, 4.626], [6.668, 8.9, 0.66], [5.522, 2.675, 13.348]], "Se": [[4.244, 7.112, 7.599], [5.668, 11.035, 13.112], [11.527, 13.38, 13.644], [6.61, 10.194, 3.359], [2.015, 7.811, 7.177], [7.41, 6.657, 3.759], [12.177, 12.903, 3.484], [1.028, 8.201, 3.204], [1.111, 6.474, 13.443], [12.093, 0.372, 9.741], [10.54, 4.109, 10.343], [12.152, 11.262, 7.37], [5.477, 2.962, 10.686], [1.774, 0.411, 10.968], [10.956, 6.793, 3.976], [6.284, 5.087, 0.451], [3.014, 3.146, 13.558], [9.035, 2.96, 0.188], [5.172, 13.067, 4.868], [13.3, 2.886, 12.602], [6.394, 7.936, 11.704], [8.692, 0.226, 5.293], [1.722, 4.22, 6.566], [0.336, 5.25, 9.523], [9.019, 2.324, 4.329], [12.91, 2.239, 8.599], [1.347, 0.224, 6.011], [13.286, 11.283, 11.263], [3.157, 10.061, 5.059], [4.177, 8.326, 1.419], [12.889, 2.953, 4.518], [4.76, 0.491, 8.379]], "Te": [[8.831, 11.171, 8.002], [8.467, 0.806, 8.066], [10.617, 9.362, 2.431], [3.599, 10.643, 9.991], [10.33, 4.389, 1.957], [5.63, 3.477, 3.241], [0.663, 7.923, 9.39], [8.536, 13.388, 1.018], [13.028, 9.82, 5.506], [0.989, 10.585, 1.649], [3.441, 5.159, 3.29], [9.241, 10.78, 0.436], [12.539, 9.016, 12.077], [8.103, 6.968, 7.884], [5.658, 12.944, 1.075], [9.87, 8.628, 11.255], [8.084, 0.686, 11.007], [12.412, 7.116, 6.053], [9.955, 6.56, 0.091], [4.947, 1.881, 5.48], [10.674, 7.635, 8.522], [1.711, 13.42, 0.765], [13.396, 6.47, 1.912], [4.177, 11.818, 7.118], [10.056, 3.744, 6.211], [6.655, 9.56, 7.608], [7.883, 3.635, 7.888], [3.993, 7.28, 11.396], [8.944, 11.644, 10.767], [2.94, 11.814, 3.194], [3.106, 4.078, 10.263], [0.87, 11.04, 8.978]]}}, "run_times": ["a learned potential's quench at 0.5 K/ps in LAMMPS, 4 melts to a run, 4 runs (400 atoms): 4,528 to 5,902 s each on 4 vCPUs (AMD EPYC).", "a learned potential's quench of 6 small cells in LAMMPS (82 atoms): 258 s on 4 vCPUs (AMD EPYC).", "r²SCAN-D3 relaxation, 6 runs (78 to 82 atoms): 251 to 1,089 s each on 16 vCPUs (AMD EPYC, Intel Xeon).", "r²SCAN-D3 single point, 6 runs (78 to 82 atoms): 11 to 22 s each on 16 vCPUs (AMD EPYC, Intel Xeon).", "HSE06 single point, 6 runs (78 to 82 atoms): 34 to 69 s each on 16 vCPUs (AMD EPYC, Intel Xeon)."]}